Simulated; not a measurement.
{"formula": "VOF2", "space_group": "P1", "property": "electric field gradients and quadrupole couplings", "method": {"name": "r²SCAN+U (U = 1 eV on V)", "program": "dft", "known_error": "In our tests on 74 crystals, none a known magnet or with a U, 83 quadrupole couplings lay typically 10% from the measured ones, but small ones can be far off, and in four salts with nearly degenerate d orbitals Fe's Mössbauer splittings were mostly 1.6 to 3 times too large."}, "notes": ["The gradients are for atoms at rest. Vzz is the tensor's principal value of largest size. A coupling is the size of eQVzz/h, for the isotope's tabulated quadrupole moment Q (Stone, IAEA, INDC(NDS)-0833, 2021). A site's number counts its element's sites in the structure's order.", "The gradients are those of the magnetic state, whose order, uneven filling of the orbitals or slight distortion can give a site a gradient or an asymmetry that the structure's symmetry forbids. Where it makes a site's atoms differ, the largest is given. An NQR line leaves out the hyperfine field of that order, which would split it.", "The remaining notes are on the crystal's structure and ground state.", "In our tests on five chlorides and bromides, the gap in r²SCAN with a U was up to 1.5 eV too narrow. We have tested no fluoride, whose gap may be several eV too narrow.", "r²SCAN+U can choose the wrong magnetic order, or give one to a crystal that really has none."], "caution": "Some of these results are doubtful; see the notes after them.", "structure": {"cell": {"a": 5.136, "b": 5.128, "c": 13.11, "alpha": 90.09, "beta": 90.34, "gamma": 119.9}, "sites": [["V", "1a", 0, 0, 0], ["V", "1a", 0.0142, -0.0019, 0.4939], ["V", "1a", 0.3268, 0.7071, 0.3278], ["V", "1a", 0.3669, 0.6686, 0.8375], ["V", "1a", 0.628, 0.327, 0.1631], ["V", "1a", 0.7344, 0.3616, 0.6661], ["O", "1a", -0.0092, 0.5724, 0.7501], ["O", "1a", 0.0774, 0.7757, 0.4196], ["O", "1a", 0.3488, 0.2581, 0.0862], ["O", "1a", 0.411, -0.0044, 0.2524], ["O", "1a", 0.6521, 0.7494, 0.914], ["O", "1a", 0.9156, 0.2686, 0.5856], ["F", "1a", 0.0665, 0.3317, 0.9157], ["F", "1a", 0.2543, 0.9297, 0.9134], ["F", "1a", 0.2509, 0.3582, 0.4174], ["F", "1a", 0.3376, 0.106, 0.5858], ["F", "1a", 0.4108, 0.4056, 0.7472], ["F", "1a", 0.5805, -0.0019, 0.7422], ["F", "1a", 0.5965, 0.5976, 0.2565], ["F", "1a", 0.6553, 0.9356, 0.4223], ["F", "1a", 0.7469, 0.0758, 0.0867], ["F", "1a", 0.7469, 0.6807, 0.5886], ["F", "1a", 0.9349, 0.6725, 0.0865], ["F", "1a", 0.9933, 0.4112, 0.2503]], "relaxed_in": "r²SCAN+U (U = 1 eV on V)", "starting_structure": "a calculated one from the Materials Project"}, "values": {"sites": {"V1": {"Vzz_1e21_V_per_m2": -12.3, "asymmetry": 0.05, "Vzz_axis": "towards a neighbouring O", "isotope": "51V", "quadrupole_coupling_size_MHz": 15.5, "highest_NQR_line_MHz": 3.31}, "V2": {"Vzz_1e21_V_per_m2": -2.64, "asymmetry": 0.38, "Vzz_axis": "at 85° to its shortest bond (to O)", "isotope": "51V", "quadrupole_coupling_size_MHz": 3.33, "highest_NQR_line_MHz": 0.702}, "V3": {"Vzz_1e21_V_per_m2": 1.9, "asymmetry": 1.0, "isotope": "51V", "quadrupole_coupling_size_MHz": 2.4, "highest_NQR_line_MHz": 0.458}, "V4": {"Vzz_1e21_V_per_m2": 1.23, "asymmetry": 0.77, "Vzz_axis": "at 81° to its shortest bond (to O)", "isotope": "51V", "quadrupole_coupling_size_MHz": 1.55, "highest_NQR_line_MHz": 0.311}, "V5": {"Vzz_1e21_V_per_m2": -1.76, "asymmetry": 0.52, "Vzz_axis": "at 84° to its shortest bond (to O)", "isotope": "51V", "quadrupole_coupling_size_MHz": 2.21, "highest_NQR_line_MHz": 0.46}, "V6": {"Vzz_1e21_V_per_m2": 7.5, "asymmetry": 0.98, "isotope": "51V", "quadrupole_coupling_size_MHz": 9.44, "highest_NQR_line_MHz": 1.81}, "O1": {"Vzz_1e21_V_per_m2": -4.39, "asymmetry": 0.43, "isotope": "17O", "quadrupole_coupling_size_MHz": 2.72, "highest_NQR_line_MHz": 0.788}, "O2": {"Vzz_1e21_V_per_m2": 1.59, "asymmetry": 0.18, "isotope": "17O", "quadrupole_coupling_size_MHz": 0.983, "highest_NQR_line_MHz": 0.293}, "O3": {"Vzz_1e21_V_per_m2": -0.62, "asymmetry": 0.92, "isotope": "17O", "quadrupole_coupling_size_MHz": 0.381, "highest_NQR_line_MHz": 0.102}, "O4": {"Vzz_1e21_V_per_m2": -1.44, "asymmetry": 0.64, "isotope": "17O", "quadrupole_coupling_size_MHz": 0.892, "highest_NQR_line_MHz": 0.251}, "O5": {"Vzz_1e21_V_per_m2": 0.81, "asymmetry": 0.33, "isotope": "17O", "quadrupole_coupling_size_MHz": 0.503, "highest_NQR_line_MHz": 0.148}, "O6": {"Vzz_1e21_V_per_m2": -4.2, "asymmetry": 0.45, "isotope": "17O", "quadrupole_coupling_size_MHz": 2.6, "highest_NQR_line_MHz": 0.751}, "F1": {"Vzz_1e21_V_per_m2": 10.9, "asymmetry": 0.32}, "F2": {"Vzz_1e21_V_per_m2": 11.3, "asymmetry": 0.31}, "F3": {"Vzz_1e21_V_per_m2": 11.2, "asymmetry": 0.12}, "F4": {"Vzz_1e21_V_per_m2": 12.1, "asymmetry": 0.11}, "F5": {"Vzz_1e21_V_per_m2": 10.9, "asymmetry": 0.15}, "F6": {"Vzz_1e21_V_per_m2": 13.9, "asymmetry": 0.09}, "F7": {"Vzz_1e21_V_per_m2": 11.8, "asymmetry": 0.23}, "F8": {"Vzz_1e21_V_per_m2": 12.4, "asymmetry": 0.16}, "F9": {"Vzz_1e21_V_per_m2": 11.7, "asymmetry": 0.26}, "F10": {"Vzz_1e21_V_per_m2": 12.0, "asymmetry": 0.3}, "F11": {"Vzz_1e21_V_per_m2": 10.5, "asymmetry": 0.32}, "F12": {"Vzz_1e21_V_per_m2": 10.5, "asymmetry": 0.19}}}, "ground_state": {"method": "r²SCAN+U", "program": "dft", "energy_above_hull_meV_per_atom": 26, "magnetic_order": "ferromagnetic", "kind_of_order_is_decided_in_this_method": false}, "notes_on_the_results": {"notes": ["By Löwdin's projections, V1's d orbitals hold 3.08 electrons, and dxy + dx²−y² − (dxz + dyz)/2 − dz² is −0.76, with z along the axis of Vzz; V2's d orbitals hold 3.06 electrons, and dxy + dx²−y² − (dxz + dyz)/2 − dz² is −0.23, with z along the axis of Vzz; V6's d orbitals hold 3.10 electrons, and dxy + dx²−y² − (dxz + dyz)/2 − dz² is +0.28, with z along the axis of Vzz. These counts move charge from anions to cations, so they compare only between sites with like neighbours, and to about 0.03 electron. A positive imbalance makes Vzz more positive, but uneven p orbitals, which aren't counted, often outweigh it.", "Where the asymmetry is near 1, Vzz's sign and axis say little.", "The remaining notes are on the crystal's structure and ground state.", "The crystal lies 26 meV per atom above another structure of this formula, one from our own calculations in space group Cc.", "The magnetic order is undecided, since the lowest states are too close to rank with confidence.", "The electrons with a U may settle in several states, and this is the lowest that a search found in this cell."]}, "run_times": {"this_property": ["r²SCAN+U single point with electric field gradients (24 atoms, 160 k-points, spin-polarised): 1.9 min on 16 vCPUs (AMD EPYC).", "r²SCAN+U single point (24 atoms, 160 k-points, spin-polarised): 1.7 min on 16 vCPUs (AMD EPYC).", "Together these used 58 vCPU-minutes."]}}